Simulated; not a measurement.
{"formula": "SrAu3Al3", "space_group": "Pmmn", "property": "plasma frequency and Fermi velocity", "method": {"name": "r²SCAN", "program": "The DFT code and BoltzTraP2 26.3.1", "known_error": "In our tests on 28 metals, its plasma frequencies missed the measured ones by 13% in the median and were mostly too high, most of all in the magnets Fe and FeSn, at 1.7 and 2.6 times the measured."}, "notes": ["BoltzTraP2 interpolated the bands from 882 irreducible k-points. The sums over the Fermi surface are at 300 K, without spin–orbit coupling. The plasma frequency is Drude's, unscreened. All electrons are taken to have one mean free path λ, which isn't calculated. Correlations that make electrons heavier are left out."], "structure": {"origin_choice": 2, "cell": {"a": 4.328, "b": 7.332, "c": 8.689}, "sites": [["Sr", "2a", 0.25, 0.25, 0.2358], ["Au", "2b", 0.25, 0.75, 0.4575], ["Au", "4e", 0.25, 0.036, 0.9002], ["Al", "2b", 0.25, 0.75, 0.1453], ["Al", "4e", 0.25, 0.0607, 0.6062]], "relaxed_in": "r²SCAN", "starting_structure": "a calculated one, made by putting other elements into a structure from the Materials Project or the Crystallography Open Database and relaxing it with the learned potential PET-OMat"}, "values": {"plasma_frequency_eV": 4.71, "rms_fermi_velocity_1e5_m_per_s": 7.73, "resistivity_times_mean_free_path_1e-16_ohm_m2": 17.8, "lowest_plasma_frequency_eV": 3.4, "highest_plasma_frequency_eV": 5.83, "resistivity_times_mean_free_path_along_best_axis_1e-16_ohm_m2": 11.8, "resistivity_times_mean_free_path_along_worst_axis_1e-16_ohm_m2": 31.7}, "ground_state": {"method": "r²SCAN", "program": "dft", "energy_above_hull_meV_per_atom": 15, "magnetic_order": "none"}, "notes_on_the_results": {"notes": ["The plasma frequency is 5.83 eV along a, 4.59 along b and 3.40 along c, with a root mean square of 4.71. On their own k-mesh, these sums have 0.28 states per eV and atom at the Fermi level.", "The resistivity times λ is 11.8 × 10⁻¹⁶ Ω m² along a, 18.9 along b and 31.7 along c, with a harmonic mean of 17.8."]}, "run_times": {"this_property": ["r²SCAN single point with band energies, 7 runs (14 atoms, 168 k-points): from 11 s (bands at 60 k-points) to 27 s (bands at 882 k-points) on 16 vCPUs (AMD EPYC), summing to 2.3 min.", "BoltzTraP2, band interpolation and Boltzmann transport, 4 runs (14 atoms, 8 bands): from 7 s (60 irreducible k-points) to 18 s (882 irreducible k-points) on 4 vCPUs (AMD EPYC), summing to 45 s.", "Together these used 40 vCPU-minutes."]}}